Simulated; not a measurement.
{"formula": "Cs3CuHg2Cl9", "space_group": "P-3m1", "property": "magnetic ground state among collinear orders", "method": {"name": "r²SCAN+rVV10", "program": "dft", "known_error": "On oxides and halides that come out as metals without a U in our tests, it told rightly whether a magnet has a net moment or is an antiferromagnet in 25 of 44, and gave moments to 32 of 38 that have no magnetic order. Its competing phases and elements may have used any of our builds. Put on one zero, their energies agreed within 0.13 meV per atom in nine of ten, but about one magnetic run in fifty ended in another state."}, "notes": ["The moments are spins alone, and a site's is that within a sphere whose radius is about 0.4 of its atom's shortest bond.", "A label such as Cl2 counts that element's sites, in the structure's order.", "The values with spin–orbit coupling rest on a further run, with no atom moved and the spins started along c. All the others leave it out.", "r²SCAN binds monovalent Cu in halides too weakly against divalent Cu and the metal, by 0.3 to 0.5 eV for each Cu atom in our tests against measurement. So it makes the real CuCl, CuBr and CuI unstable, and halides with less Cu too stable.", "Without a U, r²SCAN+rVV10 can turn an insulating oxide or halide with moments into a metal.", "r²SCAN+rVV10 can give a metal moments that are too large, or that the real one lacks, and can choose the wrong order."], "caution": "Some of these results are doubtful; see the notes after them.", "structure": {"cell": {"a": 7.267, "c": 8.922}, "sites": [["Cs", "1a", 0, 0, 0], ["Cs", "2d", "1/3", "2/3", 0.3327], ["Cu", "1b", 0, 0, 0.5], ["Hg", "2d", "1/3", "2/3", 0.8189], ["Cl", "3e", 0.5, 0, 0], ["Cl", "6i", 0.1581, 0.8419, 0.6561]], "relaxed_in": "r²SCAN+rVV10", "starting_structure": "a calculated one from the Alexandria database"}, "values": {"magnetic_order": "antiferromagnetic", "kind_of_order_is_decided_in_this_method": true, "net_moment_μB_per_formula_unit": 0.0, "site_moments_μB": {"Cu": [0.49, -0.49], "Cl2": [0.05, -0.05]}, "with_spin_orbit": {"sizes_of_spin_moments_μB": {"Cu": 0.48}}, "without_it_on_the_same_k_points": {"sizes_of_spin_moments_μB": {"Cu": 0.48}}, "list_of_orders": [{"order": "the ground state's order (spins opposed in none of the Cu–Cu pairs at 7.27 Å and all at 8.92 Å)", "energy_meV_per_magnetic_atom": -3.7}, {"order": "parallel spins", "energy_meV_per_magnetic_atom": 0}, {"order": "spins opposed in 1/3 of the Cu–Cu pairs at 7.27 Å and none at 8.92 Å", "energy_meV_per_magnetic_atom": 8.8}, {"order": "spins opposed in 2/3 of the Cu–Cu pairs at 7.27 Å and none at 8.92 Å", "energy_meV_per_magnetic_atom": 38}]}, "ground_state": {"method": "r²SCAN+rVV10", "program": "dft", "energy_above_hull_meV_per_atom": 24}, "notes_on_the_results": {"notes": ["By their coarse meshes of k-points, the list's energies can be several meV off.", "Spins are parallel out to 7.27 Å, and opposed in all of the Cu–Cu pairs at 8.92 Å and in all at 11.51 Å. The spins form alternating (001) layers, 8.9 Å apart. With its spins parallel, the net moment is 1.00 μB per formula unit, which counts the spin outside the spheres too.", "This is the lowest state found from eight collinear starts. The list's distances and energies, per Cu, are from rougher runs with fewer k-points, on the structure relaxed from parallel spins. With the full k-points, and relaxed only where that promised a gain, this state lies 6.0 meV per Cu below parallel spins. Relaxing this order promised next to no gain, so its structure is the one to which the parallel start relaxed. The list leaves out further states, from +44 up.", "The Cu ions lie on a symmetry axis and, by a rough count from the net moment, may have their d level partly filled. Uniform strains that split it led to no clearly lower state, but no run started from a Jahn–Teller distortion that alternates from ion to ion. So r²SCAN+rVV10 could have missed a gap that needs such a distortion, or an order of the orbitals or charges."]}}